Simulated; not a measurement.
{"formula": "C14H15IO4S", "space_group": "P-1", "property": "relaxed structure and formation energy", "method": {"name": "r²SCAN+rVV10", "program": "dft", "known_error": "On molecular and organic crystals with hydrogen in our tests, none with a Hubbard U, it put 14 formation energies 0.1 eV per atom below their measured enthalpies, and made volumes 5% too small, on average. Its competing phases and elements may have used any of our builds. Put on one zero, their energies agreed within 0.13 meV per atom in nine of ten, but about one magnetic run in fifty ended in another state."}, "notes": ["The values with spin–orbit coupling rest on a further run, with no atom moved. All the others leave it out.", "The hull is built from a list of measured and predicted phases of these elements, in the same method. Most of those were relaxed by a learned potential and then loosely by DFT, which in a few left the potential's cell as it was.", "The formation energy leaves out zero-point energy, which matters with so much hydrogen.", "The cohesive energy is relative to free atoms, and not to free molecules.", "An organic compound can lie far above the hull and still keep, since its bonds change only over high barriers.", "The groups are judged by their atoms' distances, and leave out bonds to metals.", "A label such as C1 counts that element's sites, in the structure's order.", "The formation energy is relative to graphite, H₂ molecules, O₂ molecules, orthorhombic S₈ and solid I₂.", "Our list of phases has no other structure of this formula, so none was compared.", "In a crystal of molecules, the gap in r²SCAN+rVV10 was typically 35 to 45% narrower than by G₀W₀ in our tests."], "values": {"formation_energy_eV_per_atom": -0.219, "energy_above_hull_meV_per_atom": 218, "cohesive_energy_eV_per_atom": 4.76, "band_gap_eV": 3.59, "gap_is_direct": false, "least_direct_gap_eV": 3.68, "density_g_per_cm3": 1.9, "volume_Å3_per_atom": 10.17, "magnetic_order": "none", "formation_energy_with_spin_orbit_eV_per_atom": -0.218, "band_gap_with_spin_orbit_eV": 3.57, "least_direct_gap_with_spin_orbit_eV": 3.68, "covalent_groups_of_non_metals_per_formula_unit": {"C14H15IO4S": 1}, "dimensions_of_bonding": 0, "is_polar": false, "nearest_neighbours_Å": {"C–H": 1.08, "C–O": 1.21, "C–C": 1.36, "O–S": 1.5, "C–I": 2.11}, "neighbours": {"C1": "2 C at 1.39 and 1.40 Å (123° apart) and 1 I at 2.11 Å", "C2": "3 H at 1.09 Å and 1 S at 1.80 Å", "C3, C4 and C6": "1 H at 1.08 Å and 2 C at 1.38 to 1.40 Å (C–C–C 117 to 120°)", "C5": "3 C (2 at 1.40 and 1 at 1.44 Å)", "C7 and C9": "1 O at 1.37 Å and 2 C at 1.36 to 1.47 Å", "C8": "2 C at 1.36 and 1.44 Å (107° apart) and 1 S at 1.76 Å", "C10": "2 O at 1.21 and 1.33 Å (125° apart) and 1 C at 1.52 Å", "C11": "3 H at 1.09 Å and 1 C at 1.52 Å", "C12": "2 H at 1.09 Å (109° apart), 1 O at 1.45 Å and 1 C at 1.51 Å (O–C–C 107°)", "C13 and C14": "2 H at 1.09 to 1.10 Å (107° apart) and 2 C at 1.47 to 1.52 Å (C–C–C 112 to 113°)", "H1, H2, H3, H4, H5, H6, H7, H8, H9, H10, H11, H12, H13, H14 and H15": "1 C at 1.08 to 1.10 Å", "O1": "1 C at 1.21 Å", "O2": "1 S at 1.50 Å", "O3 and O4": "2 C at 1.33 to 1.45 Å (107 to 117° apart)", "S": "1 O at 1.50 Å and 2 C at 1.76 and 1.80 Å", "I": "1 C at 2.11 Å"}, "lowest_mixture_of_other_formulas": [{"formula": "(H3O)I·3H2O", "space_group": "P2_1", "share_of_atoms": 0.4, "formation_energy_eV_per_atom": -0.954, "structure_is_by_analogy": true}, {"formula": "C", "share_of_atoms": 0.357}, {"formula": "CH4", "space_group": "I-43m", "share_of_atoms": 0.214, "formation_energy_eV_per_atom": -0.258, "structure_is_from": "the Materials Project"}, {"formula": "S", "share_of_atoms": 0.029}], "energy_above_that_mixture_meV_per_atom": 218}, "structure": {"cell": {"a": 8.66, "b": 9.637, "c": 9.864, "alpha": 73.52, "beta": 81.69, "gamma": 64.44}, "sites": [["C", "2i", 0.0175, 0.2129, 0.0932], ["C", "2i", 0.0181, 0.243, 0.52], ["C", "2i", 0.0317, 0.8777, 0.7874], ["C", "2i", 0.0487, 0.7462, 0.0408], ["C", "2i", 0.1543, 0.9282, 0.8057], ["C", "2i", 0.1691, 0.7987, 0.0593], ["C", "2i", 0.2179, 0.8888, 0.9405], ["C", "2i", 0.2399, 0.0212, 0.7158], ["C", "2i", 0.3437, 0.0332, 0.7992], ["C", "2i", 0.3518, 0.2988, 0.7494], ["C", "2i", 0.3687, 0.4422, 0.3834], ["C", "2i", 0.3746, 0.5334, 0.757], ["C", "2i", 0.4532, 0.1209, 0.7704], ["C", "2i", 0.4801, 0.4176, 0.2507], ["H", "2i", 0.0038, 0.6892, 0.59], ["H", "2i", 0.0077, 0.3202, 0.5862], ["H", "2i", 0.0246, 0.0892, 0.3143], ["H", "2i", 0.0044, 0.6762, 0.1304], ["H", "2i", 0.069, 0.8159, 0.445], ["H", "2i", 0.2209, 0.7713, 0.1619], ["H", "2i", 0.2588, 0.4142, 0.386], ["H", "2i", 0.2878, 0.5576, 0.8477], ["H", "2i", 0.3003, 0.5911, 0.6607], ["H", "2i", 0.3212, 0.5646, 0.3916], ["H", "2i", 0.444, 0.3647, 0.4767], ["H", "2i", 0.4048, 0.4844, 0.155], ["H", "2i", 0.4642, 0.7079, 0.7498], ["H", "2i", 0.4583, 0.9234, 0.1438], ["H", "2i", 0.4679, 0.8972, 0.3264], ["O", "2i", 0.205, 0.3733, 0.7119], ["O", "2i", 0.24, 0.9652, 0.471], ["O", "2i", 0.3314, 0.9541, 0.9367], ["O", "2i", 0.4513, 0.3627, 0.773], ["S", "2i", 0.2355, 0.0941, 0.5309], ["I", "2i", 0.1993, 0.2954, 0.1151]], "relaxed_in": "r²SCAN+rVV10", "before_relaxation": {"source": "a measured one from the Crystallography Open Database", "space_group": "P-1", "cell": {"a": 8.547, "b": 10.033, "c": 10.324, "alpha": 72.44, "beta": 81.34, "gamma": 65.09}, "sites": [["C", "2i", 0.0121, 0.2091, 0.0973], ["C", "2i", 0.0202, 0.2349, 0.5261], ["C", "2i", 0.0378, 0.8785, 0.7873], ["C", "2i", 0.0534, 0.7541, 0.031], ["C", "2i", 0.1586, 0.9323, 0.8024], ["C", "2i", 0.1713, 0.8087, 0.0467], ["C", "2i", 0.2204, 0.8971, 0.9318], ["C", "2i", 0.2461, 0.023, 0.7143], ["C", "2i", 0.3471, 0.0381, 0.7925], ["C", "2i", 0.3562, 0.294, 0.7436], ["C", "2i", 0.363, 0.4452, 0.3641], ["C", "2i", 0.3728, 0.5221, 0.7504], ["C", "2i", 0.4595, 0.1245, 0.7641], ["C", "2i", 0.4874, 0.426, 0.2479], ["H", "2i", 0.0031, 0.7045, 0.5661], ["H", "2i", 0.0042, 0.2995, 0.5834], ["H", "2i", 0.0072, 0.0992, 0.2969], ["H", "2i", 0.0175, 0.6931, 0.1057], ["H", "2i", 0.0572, 0.8159, 0.4444], ["H", "2i", 0.2156, 0.7866, 0.1311], ["H", "2i", 0.2722, 0.4171, 0.3536], ["H", "2i", 0.2906, 0.5435, 0.8248], ["H", "2i", 0.3121, 0.5747, 0.6657], ["H", "2i", 0.315, 0.5497, 0.367], ["H", "2i", 0.4213, 0.3811, 0.4471], ["H", "2i", 0.4254, 0.483, 0.1641], ["H", "2i", 0.4604, 0.6808, 0.7514], ["H", "2i", 0.464, 0.9135, 0.1606], ["H", "2i", 0.4697, 0.8929, 0.3168], ["O", "2i", 0.2089, 0.3621, 0.7104], ["O", "2i", 0.2418, 0.9743, 0.4794], ["O", "2i", 0.334, 0.9632, 0.927], ["O", "2i", 0.4545, 0.3584, 0.7645], ["S", "2i", 0.2382, 0.0962, 0.536], ["I", "2i", 0.1937, 0.2927, 0.1149]]}}, "measured": ["Measured at an unlisted temperature: a = 8.547 Å, b = 10.033 Å, c = 10.324 Å, α = 72.44°, β = 81.34° and γ = 65.09° (Choi et al., Acta Crystallographica E, 2009; COD 2220639). The relaxed volume is 7.0% smaller. In the measured cell, the relaxed fractional coordinates put every atom but H within 0.21 Å of its measured place, and every H within 0.36 Å. A measured place of H is often rough, above all where it was found with X-rays, which hardly see H and put it too near the atom that it is bonded to."], "notes_on_the_results": {"notes": ["DFT reaches this structure both by itself and after a learned potential has taken the relaxation's first steps. No distortion of lower symmetry was looked for, except any that an order of spins or orbitals brings, so the crystal may be unstable against one.", "Its volume ends 7% smaller than in the measured structure from which it began. The calculation leaves out thermal and zero-point expansion.", "The strongest bonds, judged by their lengths, form separate C₁₄H₁₅O₄SI groups, and the shortest contact between those is H–O at 2.23 Å. Between atoms other than H it is C–O at 3.29 Å.", "No moments survive from a start with parallel spins.", "The band gap is indirect, from the zone-boundary point k = (0.5, 0, 0.5) to the zone-boundary point k = (0, 0.5, 0). The least direct gap lies at a point near k = (0.26, 0.6, 0.01). Here k is in the reciprocal axes of the conventional cell."]}, "run_times": {"relaxation_and_ground_state": ["The learned potential PET-MAD, first guess at the structure, which DFT may not use (70 atoms): 59 s on 4 vCPUs (AMD EPYC).", "r²SCAN+rVV10 single point, 3 runs (70 atoms): from 17 s (12 k-points) to 25 s (18 k-points, spin-polarised) on 16 vCPUs (Intel Xeon), summing to 66 s.", "r²SCAN+rVV10 relaxation, 4 runs (70 atoms): from 8 s (18 k-points, 2 steps) to 56 s (12 k-points, 14 steps) on 16 vCPUs, summing to 2.0 min.", "r²SCAN+rVV10 single point with band energies, 3 runs (70 atoms, 18 k-points): from 19 s (bands at 59 k-points) to 30 s (bands at 97 k-points) on 16 vCPUs, summing to 77 s.", "r²SCAN+rVV10+SOC single point with band energies (70 atoms, 12 k-points, bands at 14 k-points): 57 s on 16 vCPUs (Intel Xeon).", "Together these used 89 vCPU-minutes."]}}